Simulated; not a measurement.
{"formula": "BaZn2As2", "space_group": "Pnma", "property": "phonon spectrum", "method": {"name": "harmonic phonons by finite displacements in r²SCAN", "program": "The DFT code for the forces and phonopy 4.13 for the interpolation, with our own scripts for the force constants and sums", "known_error": "In our tests of r²SCAN on insulators without moments, the highest optical frequency at Γ, without any longitudinal shift, was typically 1.3% from the measured one (91 crystals) and the entropy at 298 K 1.2% (62), with nine in ten within about 6 and 4%, but one soft polar mode was 30% too low."}, "notes": ["The force constants are from frozen waves at 9 distinct wavevectors, on a superlattice that is at least 16 Å across.", "The LO–TO splitting is from Born charges and ε∞ found by perturbation theory with r²SCAN.", "The optical frequencies at Γ are without the shift of the longitudinal modes.", "The sums over the modes are given whether or not the crystal survives to each temperature, and leave out anharmonicity and thermal expansion.", "An instability between the calculated wavevectors could be missed, as could a weak one to a uniform strain.", "The Debye temperature is that of a Debye spectrum with the same mean frequency, and can lie far from the usual one, which rests on the sound waves.", "The dispersion's lines are in the reciprocal axes of the conventional cell, and run from Γ up to the wave that doubles the primitive cell. A point with * is interpolated, which is least sure for the lowest branches, and can make a real mode imaginary. At ζ = 0 the longitudinal modes have their shift for that direction.", "Wavevectors q are in the reciprocal axes of the conventional cell."], "caution": "The crystal's structure or ground state is in some doubt; see the notes after the results.", "values": {"has_imaginary_modes": false, "highest_frequency_cm-1": 229, "optical_frequencies_at_gamma_cm-1": [50, 57, 58, 60, 62, 66, 67, 69, 70, 72, 73, 76, 76, 80, 81, 87, 87, 88, 88, 91, 91, 95, 105, 106, 106, 107, 116, 121, 122, 131, 138, 142, 153, 154, 161, 161, 166, 169, 172, 175, 176, 177, 177, 181, 181, 193, 199, 199, 203, 205, 207, 207, 208, 208, 217, 225, 225], "highest_longitudinal_frequency_at_gamma_cm-1": 229, "frequencies_at_zone_boundary_cm-1": {"q = (0, 0, 1/2)": [33, 33, 33, 33, 61, 61, 63, 63, 66, 66, 70, 70, 72, 72, 73, 73, 80, 80, 83, 83, 87, 87, 90, 90, 100, 100, 106, 106, 109, 109, 122, 122, 131, 131, 151, 151, 161, 161, 164, 164, 176, 176, 177, 177, 181, 181, 181, 181, 192, 192, 207, 207, 208, 208, 209, 209, 218, 218, 226, 226], "q = (1/2, 0, 0)": [35, 35, 40, 40, 56, 56, 56, 56, 64, 64, 69, 69, 70, 70, 72, 72, 85, 85, 88, 88, 90, 90, 96, 96, 98, 98, 101, 101, 107, 107, 130, 130, 138, 138, 150, 150, 156, 156, 163, 163, 172, 172, 176, 176, 180, 180, 181, 181, 203, 203, 205, 205, 207, 207, 208, 208, 215, 215, 220, 220], "q = (1/2, 0, 1/2)": [45, 45, 47, 47, 48, 48, 48, 48, 71, 71, 73, 73, 74, 74, 79, 79, 86, 86, 86, 86, 89, 89, 91, 91, 99, 99, 101, 101, 106, 106, 109, 109, 140, 140, 148, 148, 162, 162, 172, 172, 174, 174, 176, 176, 176, 176, 181, 181, 202, 202, 207, 207, 208, 208, 209, 209, 216, 216, 217, 217], "q = (0, 1/2, 1/2)": [56, 56, 58, 58, 70, 70, 70, 70, 84, 84, 89, 89, 89, 89, 90, 90, 95, 95, 95, 95, 100, 100, 101, 101, 106, 106, 107, 107, 140, 140, 144, 144, 146, 146, 147, 147, 156, 156, 164, 164, 175, 175, 178, 178, 183, 183, 187, 187, 193, 193, 196, 196, 201, 201, 201, 201, 210, 210, 212, 212], "q = (1/2, 1/2, 1/2)": [56, 56, 56, 56, 69, 69, 69, 69, 85, 85, 85, 85, 91, 91, 91, 91, 94, 94, 94, 94, 100, 100, 100, 100, 109, 109, 109, 109, 143, 143, 143, 143, 151, 151, 151, 151, 158, 158, 158, 158, 175, 175, 175, 175, 185, 185, 185, 185, 196, 196, 196, 196, 201, 201, 201, 201, 210, 210, 210, 210], "q = (1/2, 1/2, 0)": [58, 58, 58, 58, 72, 72, 72, 72, 80, 80, 80, 80, 90, 90, 90, 90, 94, 94, 94, 94, 103, 103, 103, 103, 107, 107, 107, 107, 141, 141, 141, 141, 146, 146, 146, 146, 165, 165, 165, 165, 174, 174, 174, 174, 184, 184, 184, 184, 195, 195, 195, 195, 201, 201, 201, 201, 211, 211, 211, 211], "q = (0, 1/2, 0)": [58, 58, 60, 60, 71, 71, 74, 74, 80, 80, 85, 85, 89, 89, 92, 92, 95, 95, 99, 99, 101, 101, 102, 102, 104, 104, 105, 105, 133, 133, 143, 143, 144, 144, 151, 151, 161, 161, 165, 165, 176, 176, 178, 178, 180, 180, 189, 189, 193, 193, 195, 195, 201, 201, 202, 202, 210, 210, 212, 212]}, "dispersion_cm-1": {"(ζ, 0, 0)": {"ζ = 0": [0, 0, 0, 50, 57, 57, 60, 62, 66, 67, 69, 70, 72, 73, 76, 78, 80, 81, 87, 87, 88, 91, 91, 95, 99, 105, 106, 106, 107, 116, 121, 124, 131, 142, 142, 153, 154, 161, 166, 168, 169, 172, 175, 176, 177, 179, 181, 181, 199, 199, 203, 205, 207, 207, 208, 208, 213, 217, 225, 225], "ζ = 1/4*": [18, 21, 32, 50, 52, 53, 58, 60, 62, 67, 69, 69, 72, 73, 76, 79, 81, 84, 87, 88, 90, 90, 91, 95, 98, 101, 104, 104, 106, 108, 126, 130, 134, 141, 143, 154, 154, 162, 162, 166, 172, 173, 173, 176, 177, 181, 181, 182, 200, 202, 204, 204, 207, 207, 208, 208, 213, 218, 222, 224], "ζ = 1/2": [35, 35, 40, 40, 56, 56, 56, 56, 64, 64, 69, 69, 70, 70, 72, 72, 85, 85, 88, 88, 90, 90, 96, 96, 98, 98, 101, 101, 107, 107, 130, 130, 138, 138, 150, 150, 156, 156, 163, 163, 172, 172, 176, 176, 180, 180, 181, 181, 203, 203, 205, 205, 207, 207, 208, 208, 215, 215, 220, 220]}, "(0, ζ, 0)": {"ζ = 0": [0, 0, 0, 50, 57, 57, 60, 62, 66, 67, 69, 70, 73, 73, 76, 76, 80, 81, 87, 87, 87, 88, 91, 95, 97, 105, 106, 106, 107, 116, 121, 122, 131, 138, 142, 153, 154, 161, 161, 166, 169, 172, 175, 176, 177, 181, 181, 187, 193, 199, 199, 203, 205, 207, 208, 208, 217, 225, 225, 229], "ζ = 1/4*": [44, 46, 55, 60, 61, 63, 71, 73, 76, 77, 79, 79, 83, 86, 87, 89, 91, 92, 93, 94, 94, 100, 101, 102, 104, 105, 106, 109, 110, 124, 126, 128, 136, 140, 141, 147, 150, 155, 163, 165, 169, 170, 173, 174, 176, 179, 185, 186, 189, 191, 201, 201, 205, 207, 211, 217, 217, 217, 218, 224], "ζ = 1/2": [58, 58, 60, 60, 71, 71, 74, 74, 80, 80, 85, 85, 89, 89, 92, 92, 95, 95, 99, 99, 101, 101, 102, 102, 104, 104, 105, 105, 133, 133, 143, 143, 144, 144, 151, 151, 161, 161, 165, 165, 176, 176, 178, 178, 180, 180, 189, 189, 193, 193, 195, 195, 201, 201, 202, 202, 210, 210, 212, 212]}, "(0, 0, ζ)": {"ζ = 0": [0, 0, 0, 50, 57, 59, 60, 62, 66, 67, 69, 70, 72, 73, 76, 76, 80, 81, 87, 87, 87, 88, 91, 91, 95, 105, 106, 107, 113, 116, 121, 122, 131, 138, 145, 153, 154, 161, 163, 166, 172, 175, 176, 177, 177, 181, 181, 183, 193, 199, 201, 205, 207, 207, 208, 208, 217, 225, 225, 226], "ζ = 1/4*": [17, 18, 33, 45, 48, 60, 61, 63, 65, 69, 71, 71, 71, 72, 76, 78, 80, 81, 83, 86, 87, 88, 91, 92, 95, 104, 106, 106, 111, 112, 118, 123, 127, 140, 151, 153, 153, 160, 162, 167, 174, 176, 177, 177, 178, 181, 181, 183, 193, 194, 206, 207, 207, 208, 208, 208, 216, 223, 225, 226], "ζ = 1/2": [33, 33, 33, 33, 61, 61, 63, 63, 66, 66, 70, 70, 72, 72, 73, 73, 80, 80, 83, 83, 87, 87, 90, 90, 100, 100, 106, 106, 109, 109, 122, 122, 131, 131, 151, 151, 161, 161, 164, 164, 176, 176, 177, 177, 181, 181, 181, 181, 192, 192, 207, 207, 208, 208, 209, 209, 218, 218, 226, 226]}}, "density_of_states": {"bin_width_cm-1": 20, "percent_of_modes": [0, 1, 7, 10, 19, 12, 5, 9, 12, 9, 14, 2]}, "mean_frequency_cm-1": 132, "mean_frequency_by_element_cm-1": {"Ba": 83, "Zn": 134, "As": 153}, "debye_temperature_of_the_mean_frequency_K": 252, "widest_gap_cm-1": 0, "zero_point_energy_meV_per_atom": 24.5, "vibrational_free_energy_meV_per_atom": {"50 K": 24, "100 K": 18, "200 K": -6, "298 K": -41, "600 K": -193, "1000 K": -454}, "vibrational_entropy_J_per_K_mol_atoms": {"50 K": 5.2, "100 K": 15.2, "200 K": 29.7, "298 K": 39.1, "600 K": 56.2, "1000 K": 68.9}, "isochoric_heat_capacity_J_per_K_mol_atoms": {"50 K": 10.0, "100 K": 18.4, "200 K": 22.9, "298 K": 24.0, "600 K": 24.7, "1000 K": 24.9}, "isochoric_specific_heat_at_298_K_J_per_g_K": 0.287, "mean_on_site_force_constant_N_per_m": {"Ba": 62, "Zn": 79, "As": 115}, "rms_displacement_along_one_axis_at_298_K_Å": {"Ba": 0.105, "Zn": 0.104, "As": 0.09}, "rms_displacement_along_one_axis_at_0_K_Å": {"Ba": 0.041, "Zn": 0.048, "As": 0.042}, "rms_displacement_by_axis_at_298_K_Å": {"Ba": {"a": 0.119, "b": 0.096, "c": 0.098}, "Zn": {"a": 0.106, "b": 0.104, "c": 0.103}, "As": {"a": 0.095, "b": 0.088, "c": 0.086}}}, "structure": {"cell": {"a": 10.032, "b": 4.246, "c": 10.874}, "sites": [["Ba", "4c", 0.247, 0.25, 0.3262], ["Zn", "4c", 0.048, 0.25, 0.6172], ["Zn", "4c", 0.099, 0.25, 0.0505], ["As", "4c", 0.3504, 0.25, 0.0399], ["As", "4c", 0.4788, 0.25, 0.6595]], "relaxed_in": "r²SCAN", "starting_structure": "a measured one from the Crystallography Open Database"}, "ground_state": {"method": "r²SCAN", "program": "dft", "energy_above_hull_meV_per_atom": 0, "magnetic_order": "none"}, "notes_on_the_results": {"notes": ["The zone's boundary is listed only where a wave doubles the cell. The softest mode there has 40% of its kinetic energy on Ba, 31% on As and 29% on Zn, and moves the atoms mostly along a.", "The spectrum has no gap wider than 6 cm⁻¹.", "The remaining notes are on the crystal's structure and ground state.", "Learned potentials relaxed some other structures of this formula and put them higher, and DFT didn't calculate them, so one may still be lower.", "At its size, the gap in r²SCAN is typically 20 to 40% too narrow, by our tests, and can be under half the real one."]}, "run_times": {"this_property": ["r²SCAN single point, 33 runs: from 54 s (20 atoms, 128 k-points) to 14 min (40 atoms, 64 k-points) on 4 vCPUs, summing to 2.9 h.", "r²SCAN single point, 56 runs: from 42 s (20 atoms, 128 k-points) to 5.5 min (80 atoms, 32 k-points) on 16 vCPUs, summing to 2.7 h.", "r²SCAN single point, 24 runs: from 4 s (20 atoms, 128 k-points) to 8 s (80 atoms, 32 k-points) on one H100 GPU, summing to 2.4 min.", "r²SCAN DFPT permittivity and Born charges with their ground state (20 atoms, 84 k-points, further k-points of its own for the field's response): 9.5 min on 16 vCPUs (Intel Xeon).", "phonopy, phonon spectrum and thermal properties from given force constants (20 atoms): 3 s on 4 vCPUs (AMD EPYC).", "phonopy, phonon density of states from given force constants (20 atoms): 3 s on 4 vCPUs (AMD EPYC).", "phonopy, phonon dispersion from given force constants (20 atoms): 2 s on 4 vCPUs (AMD EPYC).", "Together these used 57 vCPU-hours and 2.4 min of an H100."]}}